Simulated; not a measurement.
{"formula": "Ca4Al6O12Te", "space_group": "I-43m", "property": "surface energy and band edges", "of": {"face": "(2 1 1)", "terminations": ["2 O, with O at 0.60 Å beneath it as cut", "2 Al, with O at 0.28 Å beneath it as cut"]}, "method": {"name": "r²SCAN on a slab", "program": "dft"}, "notes": ["The cut breaks 3.9 Al–O (1.75 Å), 2.9 Ca–O (2.28 Å) and 1.0 Ca–Te (3.12 Å) bonds per nm², besides 4.9 Ca–O (3.09 Å) contacts, for the two new faces together.", "The slab's two sides differ, so its energy and stress are their means, and any pair of numbers is in the order of the terminations.", "The slab is bare and stoichiometric. A learned potential (PET-OMat) chose its cut.", "The values leave out spin–orbit coupling.", "The remaining notes are on the crystal's structure and ground state.", "The gap in r²SCAN is typically 20 to 30% too narrow, by our tests.", "With spin–orbit coupling a gap in r²SCAN is usually too narrow, so it needn't be nearer the real one than the gap without."], "caution": "Some of these results are doubtful; see the notes after them.", "structure": {"cell": {"a": 9.161}, "sites": [["Ca", "8c", 0.1968, 0.1968, 0.1968], ["Al", "12d", 0.25, 0.5, 0], ["O", "24g", 0.1504, 0.1504, 0.4371], ["Te", "2a", 0, 0, 0]], "relaxed_in": "r²SCAN", "starting_structure": "a calculated one from the Materials Project", "slab": {"atoms": 115, "thickness_A": 18.7, "surface_cell": {"a": 7.93, "b": 12.96, "gamma": 90.0}}}, "values": {"mean_surface_energy_J_per_m2": null, "ionisation_energy_eV": null, "electron_affinity_eV": null}, "ground_state": {"method": "r²SCAN", "program": "dft", "energy_above_hull_meV_per_atom": 0, "magnetic_order": "none"}, "notes_on_the_results": {"notes": ["As cut, the slab has an electric field inside, from a polar cut or from charge that passes between its sides, and it wasn't relaxed. Another termination of this face needn't have one. Such a field tilts a slab's levels, and makes its energy depend on its thickness. So its figures are unreliable, and none is given as a value."], "on_the_method": {"known_error": "None applies, since it gives no value."}}, "run_times": {"this_property": ["The learned potential PET-OMat, first guess at the structure, which DFT may not use (23 atoms): 10 s on 4 vCPUs (AMD EPYC).", "The learned potential PET-OMat, screening and relaxations of candidate slabs, 6 runs: from 2.1 min (at most 128 atoms, 1 face) to 8.2 min (at most 128 atoms, 7 faces) on 16 vCPUs (AMD EPYC), summing to 23 min.", "r²SCAN single point, 20 runs: from 32 s (69 atoms, 9 k-points, cell with vacuum) to 9.7 min (138 atoms, 24 k-points, cell with vacuum) on 16 vCPUs (AMD EPYC), summing to 54 min.", "r²SCAN single point, 6 runs (23 atoms): from 10 s (54 k-points) to 5.0 min (539 k-points) on 4 vCPUs, summing to 7.6 min.", "r²SCAN relaxation in a fixed cell (69 atoms, 4 k-points, cell with vacuum, 15 steps): 7 s on one H100 GPU.", "r²SCAN relaxation in a fixed cell (115 atoms, 4 k-points, cell with vacuum, 9 steps): 95 s on 16 vCPUs (AMD EPYC).", "r²SCAN single point with band energies (115 atoms, 9 k-points, bands at 12 k-points, cell with vacuum): 2.0 min on 16 vCPUs (AMD EPYC).", "r²SCAN single point with band energies (23 atoms, 3×3×3 k-mesh, bands at 1 k-point): 11 s on 4 vCPUs (AMD EPYC).", "HSE06 single point with band energies (23 atoms, 3×3×3 k-mesh, bands at 1 k-point): 37 s on 16 vCPUs (AMD EPYC).", "Together these used 22 vCPU-hours and 7 s of an H100.", "These runs were for 8 cuts of its faces together."]}}